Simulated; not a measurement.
{"formula": "Co2AgZn9", "space_group": "P4/mmm", "property": "Bader charges", "method": {"name": "r²SCAN, with Bader's analysis of the density", "program": "our DFT code", "known_error": "In our tests on over 100 crystals, our DFT code's and VASP's mean charges of an element differed by 0.01 e in the median, and by about 0.3 e at most, in perchlorates, where our DFT code's match a calculation with all the electrons."}, "notes": ["Sites are numbered by element in the order of the structure's list, and are given only where an element's atoms differ by 0.05 e or more.", "A Bader charge is not an oxidation state: in a salt it's usually smaller, and in an alloy it also counts how the atoms share the space.", "Our own script averages the atoms' charges, and gives any maximum of the density on a bond between two like atoms of a non-metal or metalloid to those atoms.", "Electrons between the atoms, as in an electride, count as an atom's unless the density has a maximum there.", "The remaining notes are on the crystal's structure and ground state.", "r²SCAN puts the magnetic metals Cr, Fe and Co too low in energy beside many of their compounds, so one that has been made can seem unstable, most of all where that element is among its competing phases.", "r²SCAN can give a metal moments that are too large, or that the real one lacks, and can choose the wrong order."], "structure": {"cell": {"a": 3.806, "c": 11.073}, "sites": [["Co", "2g", 0, 0, 0.3469], ["Ag", "1a", 0, 0, 0], ["Zn", "1c", 0.5, 0.5, 0], ["Zn", "2e", 0, 0.5, 0.5], ["Zn", "2h", 0.5, 0.5, 0.3385], ["Zn", "4i", 0, 0.5, 0.1828]], "relaxed_in": "r²SCAN", "starting_structure": "a calculated one from the Alexandria database"}, "values": {"mean_charges_e": {"Co": -0.14, "Ag": -0.36, "Zn": 0.07}, "charges_of_unlike_sites_e": {"Zn1": 0.11, "Zn2": 0.05, "Zn3": 0.03, "Zn4": 0.09}, "mean_basin_volumes_Å3": {"Co": 13.0, "Ag": 17.5, "Zn": 13.0}}, "ground_state": {"method": "r²SCAN", "program": "our DFT code", "energy_above_hull_meV_per_atom": 51, "magnetic_order": "antiferromagnetic"}, "run_times": {"this_property": ["Our DFT code, r²SCAN single point with Bader charges (24 atoms, 392 k-points, spin-polarised): 32 s on 16 vCPUs (AMD EPYC)."]}}